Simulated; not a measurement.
{"formula": "NiRuSb6", "space_group": "C2/m", "property": "orbital make-up of the electronic states", "method": {"name": "r²SCAN, with Löwdin's projections of the states", "program": "our DFT code", "known_error": "In our tests on 61 crystals, our DFT code and VASP agreed within 0.05 eV on a centre and 1 point on a share nine times in ten, but another choice of orbitals often changes a share by 10 to 60% of itself, and typically moves a centre by 0.1 eV, or by 0.3 for an early metal's d and 0.7 for a metal's p."}, "notes": ["Our DFT code projects the states on free atoms' orbitals, made orthogonal by Löwdin's method, and our own script averages over energy, so counts and shares are approximate.", "A shell's centre is the mean energy of the middle 80% of its filled states, over all its element's atoms, and its marks are the means around their 10% and 90% points. Its count includes its share of the bonds, so a formally empty shell has one too.", "Energies are from the Fermi level, and states are counted down to −12 eV, or −17 for Sb 5s and Sb 5p. A shell may have gaps between its marks, so its centre is a mean and needn't be a level. Weight in a distant band can pull a mark far out, and the centre too.", "Densities of states are of both spins, and are converged to about 5%, except beside narrow peaks and in dips. Those at the Fermi level are averaged over about 0.1 eV, so beside a steep edge they take in its tail.", "The rest of the states lies in shells that aren't named, such as most elements' outer s, or in no orbital, as between the atoms. Most metals' empty p shells aren't projected on, so their neighbours' counts and shares take in part of that weight.", "These states are calculated without spin–orbit coupling, which would split Sb 5p."], "caution": "The crystal's structure or ground state is in some doubt; see the notes after the results.", "structure": {"cell": {"a": 12.962, "b": 9.25, "c": 9.218, "beta": 134.66}, "sites": [["Ni", "4e", 0.25, 0.25, 0], ["Ru", "4f", 0.25, 0.25, 0.5], ["Sb", "4i", 0.1551, 0, 0.3208], ["Sb", "4i", 0.1571, 0, 0.9971], ["Sb", "8j", 0.0026, 0.338, 0.6589], ["Sb", "8j", 0.1626, 0.3439, 0.1612]], "relaxed_in": "r²SCAN", "starting_structure": "a calculated one from the Materials Project"}, "values": {"filled_shells": {"Ni 3d": {"electrons_per_atom": 8.9, "centre_eV": -2.46, "lower_mark_eV": -3.6, "upper_mark_eV": -1.6}, "Ru 4d": {"electrons_per_atom": 7.6, "centre_eV": -2.15, "lower_mark_eV": -4.7, "upper_mark_eV": -0.8}, "Sb 5s": {"electrons_per_atom": 1.7, "centre_eV": -9.28, "lower_mark_eV": -11.5, "upper_mark_eV": -5.0}, "Sb 5p": {"electrons_per_atom": 3.2, "centre_eV": -3.03, "lower_mark_eV": -7.1, "upper_mark_eV": -0.8}}, "states_at_the_fermi_level_per_eV_per_atom": 0.014, "mean_states_per_eV_per_atom_in_ranges_from_the_fermi_level": {"−1.5 to 0 eV": 0.7, "−0.3 to 0 eV": 0.14, "0 to 0.3 eV": 0.03, "0 to 1.5 eV": 0.33}, "shares_at_the_fermi_level_percent": {"Sb 5p": 52, "Ni 3d": 19, "Sb 5s": 12, "Ru 4d": 11, "the rest": 5}, "states_at_the_fermi_level_per_eV_per_atom_of_its_element": {"Ni 3d": 0.022, "Ru 4d": 0.013, "Sb 5s": 0.002, "Sb 5p": 0.01}}, "ground_state": {"method": "r²SCAN", "program": "our DFT code", "energy_above_hull_meV_per_atom": 0, "magnetic_order": "none"}, "notes_on_the_results": {"notes": ["Within 1.5 eV of the Fermi level the density of states, per eV and atom and averaged over about 0.1 eV, is highest (1.04) at the lower end of that range. Within 1.5 eV of the Fermi level it is lowest (0.012) at +0.05 eV.", "The remaining notes are on the crystal's structure and ground state.", "The ground state's bands, in r²SCAN, touch or overlap only slightly, and that functional can close a real gap."]}, "run_times": {"this_property": ["Our DFT code, r²SCAN single point with density of states (16 atoms, 6×6×6 k-mesh, 10×10×10 k-mesh for the density of states): 1.8 min on 16 vCPUs (AMD EPYC)."]}}